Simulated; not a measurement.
{"formula": "Hf3TiSi4", "space_group": "Pm", "property": "surface energy and work function", "of": {"face": "(1 0 0)", "terminations": ["TiSi, with Si at 1.15 Å beneath it as cut", "HfSi, with HfSi at 1.22 Å and Hf at 2.56 Å beneath it as cut"]}, "method": {"name": "r²SCAN on a slab", "program": "dft", "known_error": "In our r²SCAN tests, work functions were 0.2 eV too low on average and up to 0.7 (37 faces of 16 crystals), and five elements' mean surface energies within 21% of measurement; compounds' are untested."}, "notes": ["The surface stress is rough: in our test on one face of a metal, it went from 0.8 to 1.9 N/m with the mesh and the thickness.", "The slab's two sides differ, so its energy and stress are their means, and any pair of numbers is in the order of the terminations.", "The slab is bare and stoichiometric. A learned potential (PET-OMat) chose its cut and starting positions, from which r²SCAN relaxed it, with its middle held. A reconstruction may have been missed, and no other thickness was tried.", "The values leave out spin–orbit coupling."], "values": {"mean_surface_energy_J_per_m2": 1.94, "work_function_eV": [3.98, 3.73], "mean_tensile_surface_stress_averaged_over_directions_N_per_m": 1.0, "outer_atoms_move_out_from_slab_middle_A": [{"Ti": -0.23, "Si": 0.04}, {"Si": 0.07, "Hf": -0.13}]}, "structure": {"cell": {"a": 5.18, "b": 3.734, "c": 6.791, "beta": 90.43}, "sites": [["Hf", "1a", 0, 0, 0], ["Hf", "1a", 0.2456, 0, 0.4992], ["Hf", "1b", 0.499, 0.5, 0.8507], ["Ti", "1b", 0.7484, 0.5, 0.3504], ["Si", "1a", 0.5194, 0, 0.1404], ["Si", "1a", 0.7334, 0, 0.6218], ["Si", "1b", 0.0082, 0.5, 0.7144], ["Si", "1b", 0.2336, 0.5, 0.2207]], "relaxed_in": "r²SCAN", "starting_structure": "a calculated one from the Open Quantum Materials Database", "slab": {"atoms": 24, "thickness_A": 15.5, "surface_cell": {"a": 3.73, "b": 6.79, "gamma": 90.0}}}, "ground_state": {"method": "r²SCAN", "program": "dft", "energy_above_hull_meV_per_atom": 15, "magnetic_order": "none"}, "notes_on_the_results": {"notes": ["The cut breaks 15.8 Hf–Si (2.67 to 2.91 Å), 15.8 Hf–Ti (3.30 to 3.33 Å), 7.9 Hf–Hf (3.35 Å), 7.9 Si–Si (2.43 Å) and 7.9 Ti–Si (2.67 to 2.81 Å) bonds per nm², for the two new faces together.", "Another cut of this face gives 2.0 J/m², as the mean of its two sides."]}, "run_times": {"this_property": ["The learned potential PET-OMat, first guess at the structure, which DFT may not use (8 atoms): 6 s on 4 vCPUs (AMD EPYC).", "The learned potential PET-OMat, screening and relaxations of candidate slabs, 3 runs (at most 112 atoms): from 37 s (1 face) to 5.5 min (15 faces) on 16 vCPUs, summing to 7.0 min.", "r²SCAN relaxation in a fixed cell, 5 runs (cell with vacuum): from 21 s (16 atoms, 70 k-points, 6 steps) to 2.0 min (24 atoms, 60 k-points, 5 steps) on 16 vCPUs, summing to 4.9 min.", "r²SCAN single point, 9 runs: from 22 s (8 atoms, 1,650 k-points) to 86 s (40 atoms, 66 k-points, cell with vacuum) on 16 vCPUs, summing to 6.3 min.", "Together these used 4.9 vCPU-hours.", "These runs were for 5 cuts of its faces together."]}}